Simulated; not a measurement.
{"formula": "HfTiZnGa", "space_group": "I-4m2", "property": "magnetic moments under pressure", "method": {"name": "r²SCAN, from cells of slightly less and more volume with the shape and atoms relaxed, at 0 K", "program": "dft", "known_error": "In our tests of r²SCAN on three strongly magnetic metals, the net moment's fall with pressure was within 12% of the measured one in two of them, but three times too small in YFe₂, and in 29 crystals whose d ln m/d ln V was 1 or more, another meta-GGA found no magnetic order in half, and typically differed by a factor of two in the rest."}, "notes": ["The values leave out spin–orbit coupling.", "The remaining notes are on the crystal's structure and ground state.", "r²SCAN can give a metal moments that are too large, or that the real one lacks, and can choose the wrong order."], "caution": "The crystal's structure or ground state is in some doubt; see the notes after the results.", "structure": {"cell": {"a": 4.133, "c": 7.809}, "sites": [["Hf", "2a", 0, 0, 0], ["Ti", "2b", 0, 0, 0.5], ["Zn", "2c", 0, 0.5, 0.25], ["Ga", "2d", 0, 0.5, 0.75]], "relaxed_in": "r²SCAN", "starting_structure": "a calculated one from the Alexandria database"}, "values": {"log_moment_slope_with_log_volume": 2.44, "hydrostatic_bulk_modulus_GPa": 118}, "ground_state": {"method": "r²SCAN", "program": "dft", "energy_above_hull_meV_per_atom": 96, "magnetic_order": "antiferromagnetic"}, "notes_on_the_results": {"notes": ["With 2% less and more volume (steps of 0.02 in ln V), and the shape and atoms relaxed, in the same magnetic order, the pressure changes by +2.47 and −2.27 GPa, which is a bulk modulus of 118 GPa. Each 1% of volume changes a by 0.33% and c by 0.35%.", "The integral of the spin density's size, which is 0.27 μB per atom, changes by −4.84% when squeezed and by +4.91% when stretched, so d ln m/d ln V is 2.44.", "The remaining notes are on the crystal's structure and ground state.", "In its magnetic order, a distortion strains the crystal by up to 0.4%, which is averaged out in the structure that is given."]}, "run_times": {"this_property": ["r²SCAN relaxation in a fixed cell, 7 runs (8 atoms, 720 k-points, spin-polarised): from 53 s (1 step) to 2.0 min (3 steps) on 16 vCPUs (Intel Xeon), summing to 8.7 min."]}}